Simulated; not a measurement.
{"formula": "CdSnP2", "space_group": "I-42d", "property": "the gap in a hybrid whose share of exact exchange follows the crystal's screening", "method": {"name": "a dielectric-dependent hybrid, starting from the crystal as relaxed in r²SCAN+rVV10", "program": "dft", "run_in": "DD-r²SCANH with spin–orbit coupling", "in_general": "DD-r²SCANH is r²SCAN with a share 1/ε∞ of exact exchange at every range. Elements beyond Ni bring spin–orbit coupling, except beside some lanthanides. Zero-point motion, narrowing wide gaps by up to 1 eV, is omitted. Allowing for both, over 39 solids (Riemelmoser et al., 2026, Nat. Commun. 17, 8323) its mean error was 0.1 eV for gaps under 4.5 eV and 0.4 above. HSE06 rivals it only below 2 eV. The DFT code gives the permittivity and the levels, and our own scripts find the band edges among them.", "caveats": ["This hybrid has no fitted number, but its authors chose r²SCAN as its base by agreement with measured band gaps, and this crystal may have been among those compared."]}, "values": {"band_gap_by_DD-r²SCANH_in_eV": 1.26, "excess_of_the_least_direct_gap_over_the_band_gap_by_DD-r²SCANH_in_eV": 0, "electronic_permittivity_by_r²SCAN": 10.62}, "structure": {"cell": {"a": 5.911, "c": 11.551}, "sites": [["Cd", "4a", 0, 0, 0], ["Sn", "4b", 0, 0, 0.5], ["P", "8d", 0.2571, 0.25, 0.125]], "relaxed_in": "r²SCAN+rVV10", "starting_structure": "a calculated one from the Materials Project"}, "notes_on_the_results": {"notes": ["The DFT code calculated the crystal as relaxed in r²SCAN+rVV10, with no atom moved, in the dielectric-dependent hybrid DD-r²SCANH, which here is r²SCAN with 9.4% exact exchange at every range.", "That share is the inverse of the electronic permittivity, which by perturbation theory in r²SCAN is 10.6, the mean of the principal values 10.5, 10.5 and 10.8.", "Band gap in DD-r²SCANH, with spin–orbit coupling: 1.26 eV, direct, at Γ. Without the coupling the band gap is 1.27 eV."]}, "run_times": {"this_calculation": ["r²SCAN DFPT permittivity and Born charges with their ground state, 2 runs (8 atoms): 2.6 min (147 k-points, 256-point k-mesh for the field's response in a reduced basis) and 11 min (432 k-points, 1,512-point non-uniform k-mesh for the field's response in a reduced basis) on 16 vCPUs (Intel Xeon).", "r²SCAN-based global hybrid single point (8 atoms, 75 k-points): 28 s on 16 vCPUs (AMD EPYC).", "r²SCAN+SOC single point with band energies (8 atoms, 75 k-points, with a search for the band edges over many further k-points): 22 s on 16 vCPUs (AMD EPYC).", "r²SCAN-based global hybrid+SOC single point (8 atoms, 75 k-points): 2.6 min on 16 vCPUs (AMD EPYC).", "Together these used 4.7 vCPU-hours."]}}